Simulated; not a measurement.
{"formula": "Hf2PdZn3", "space_group": "Fmmm", "property": "plasma frequency and Fermi velocity", "method": {"name": "r²SCAN", "program": "The DFT code and BoltzTraP2 26.3.1", "known_error": "In our tests on 28 metals, its plasma frequencies missed the measured ones by 13% in the median and were mostly too high, most of all in the magnets Fe and FeSn, at 1.7 and 2.6 times the measured."}, "notes": ["BoltzTraP2 interpolated the bands from 1240 irreducible k-points. The sums over the Fermi surface are at 300 K, without spin–orbit coupling. The plasma frequency is Drude's, unscreened. All electrons are taken to have one mean free path λ, which isn't calculated. Correlations that make electrons heavier are left out."], "values": {"plasma_frequency_eV": 4.54, "rms_fermi_velocity_1e5_m_per_s": 4.22, "resistivity_times_mean_free_path_1e-16_ohm_m2": 10.8, "lowest_plasma_frequency_eV": 3.19, "highest_plasma_frequency_eV": 6.14, "resistivity_times_mean_free_path_along_best_axis_1e-16_ohm_m2": 6.05, "resistivity_times_mean_free_path_along_worst_axis_1e-16_ohm_m2": 21.9}, "structure": {"cell": {"a": 6.004, "b": 8.737, "c": 15.154}, "sites": [["Hf", "8f", 0.25, 0.25, 0.25], ["Hf", "8g", 0.2457, 0, 0], ["Pd", "8i", 0, 0, 0.1672], ["Zn", "8i", 0, 0, 0.3361], ["Zn", "16m", 0, 0.2472, 0.4181]], "relaxed_in": "r²SCAN", "starting_structure": "a calculated one from the Alexandria database"}, "ground_state": {"method": "r²SCAN", "program": "dft", "energy_above_hull_meV_per_atom": 54, "magnetic_order": "none"}, "notes_on_the_results": {"notes": ["The plasma frequency is 6.14 eV along a, 3.73 along b and 3.19 along c, with a root mean square of 4.54. On their own k-mesh, these sums have 0.73 states per eV and atom at the Fermi level.", "The resistivity times λ is 6.05 × 10⁻¹⁶ Ω m² along a, 15.0 along b and 21.9 along c, with a harmonic mean of 10.8."]}, "run_times": {"this_property": ["r²SCAN single point with band energies, 7 runs (12 atoms, 240 k-points): from 23 s (bands at 70 k-points) to 73 s (bands at 1,240 k-points) on 16 vCPUs (Intel Xeon), summing to 4.9 min.", "BoltzTraP2, band interpolation and Boltzmann transport, 4 runs (12 atoms, 8 bands): from 3 s (70 irreducible k-points) to 12 s (1,240 irreducible k-points) on 4 vCPUs (AMD EPYC), summing to 25 s.", "Together these used 80 vCPU-minutes."]}}